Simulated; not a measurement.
{"formula": "AuAlSe2", "space_group": "I-42m", "property": "orbital make-up of the electronic states", "method": {"name": "r²SCAN+rVV10, with Löwdin's projections of the states", "program": "our DFT code", "known_error": "In our tests on 61 crystals, our DFT code and VASP agreed within 0.05 eV on a centre and 1 point on a share nine times in ten, but another choice of orbitals often changes a share by 10 to 60% of itself, and typically moves a centre by 0.1 eV, or by 0.3 for an early metal's d and 0.7 for a metal's p."}, "notes": ["Our DFT code projects the states on free atoms' orbitals, made orthogonal by Löwdin's method, and our own script averages over energy, so counts and shares are approximate.", "A shell's centre is the mean energy of the middle 80% of its filled states, over all its element's atoms, and its marks are the means around their 10% and 90% points. Its count includes its share of the bonds, so a formally empty shell has one too.", "Energies are from the valence-band top, and states are counted down to −12 eV, or −17 for Al 3p and Se 4p. A shell may have gaps between its marks, so its centre is a mean and needn't be a level. Weight in a distant band can pull a mark far out, and the centre too.", "The shares of the highest filled and the lowest empty state are means over any states that are degenerate with them. Those within 0.3 eV can differ, since a flatter band nearby can outweigh that state.", "These states are calculated without spin–orbit coupling, which would split Au 5d and Se 4p.", "The remaining notes are on the crystal's structure and ground state.", "The gap in r²SCAN+rVV10 is typically 20 to 30% too narrow, by our tests.", "With spin–orbit coupling a gap in r²SCAN+rVV10 is usually too narrow, so it needn't be nearer the real one than the gap without."], "caution": "Some of these results are doubtful; see the notes after them.", "structure": {"cell": {"a": 5.603, "c": 12.926}, "sites": [["Au", "4e", 0, 0, 0.1084], ["Al", "4d", 0, 0.5, 0.25], ["Se", "8i", 0.2007, 0.2007, 0.3612]], "relaxed_in": "r²SCAN+rVV10", "starting_structure": "a calculated one from the Open Quantum Materials Database"}, "values": {"filled_shells": {"Au 5d": {"electrons_per_atom": 9.6, "centre_eV": -3.15, "lower_mark_eV": -4.8, "upper_mark_eV": -1.4}, "Al 3p": {"electrons_per_atom": 1.7, "centre_eV": null, "lower_mark_eV": null, "upper_mark_eV": -1.6}, "Se 4p": {"electrons_per_atom": 4.5, "centre_eV": -2.94, "lower_mark_eV": -5.6, "upper_mark_eV": -0.8}}, "shares_within_0.3_eV_of_the_valence_band_top_percent": {"Se 4p": 48, "Au 5d": 32, "Al 3p": 2, "the rest": 18}, "shares_within_0.3_eV_of_the_conduction_band_bottom_percent": {"Se 4p": 21, "Al 3p": 14, "Au 5d": 4, "the rest": 60}, "shares_of_the_highest_filled_state_percent": {"Au 5d": 41, "Se 4p": 33, "Al 3p": 1, "the rest": 25}, "shares_of_the_lowest_empty_state_percent": {"Se 4p": 24, "Au 5d": 5, "the rest": 70}}, "ground_state": {"method": "r²SCAN+rVV10", "program": "our DFT code", "energy_above_hull_meV_per_atom": 91, "magnetic_order": "none"}, "notes_on_the_results": {"notes": ["Part of Al 3p lies far down, among the s bands, which pull its lower mark down to −13.4 eV, and can pull its centre too, which comes out at −5.72 eV, so neither is given as a value.", "The rest of the states lies in shells that aren't named, such as most elements' outer s, or in no orbital, as between the atoms. At the conduction-band bottom it is so large that the named shells are a poor description. Most metals' empty p shells aren't projected on, so their neighbours' counts and shares take in part of that weight.", "The remaining notes are on the crystal's structure and ground state.", "Another structure of this formula, one built by analogy with a form of AuAlTe₂, in space group Ibam, lies 90 meV per atom below the crystal."]}, "run_times": {"this_property": ["Our DFT code, r²SCAN+rVV10 single point with density of states (8 atoms, 5×5×5 k-mesh, 11×11×11 k-mesh for the density of states): 25 s on 16 vCPUs (Intel Xeon)."]}}